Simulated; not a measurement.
{"formula": "Ti2CrFeIr2Al2", "space_group": "P-4m2", "property": "magnetic ground state among collinear orders", "method": {"name": "r²SCAN", "program": "dft", "known_error": "On metals of V to Ni other than oxides and halides in our tests, it told rightly whether a magnet has a net moment or is an antiferromagnet in 82 of 96, made strong magnets' net moments 14% too large on average, and gave moments to 13 of 22 that have no magnetic order. Its competing phases and elements may have used any of our builds. Put on one zero, their energies agreed within 0.13 meV per atom in nine of ten, but about one magnetic run in fifty ended in another state."}, "notes": ["The moments are spins alone, and a site's is that within a sphere whose radius is about 0.4 of its atom's shortest bond.", "A label such as Ir1 counts that element's sites, in the structure's order.", "The values with spin–orbit coupling rest on a further run, with no atom moved and the spins started along c. All the others leave it out.", "r²SCAN puts the magnetic metals Cr, Fe and Co too low in energy beside many of their compounds, so one that has been made can seem unstable, most of all where that element is among its competing phases.", "Plain r²SCAN's moments in the antiferromagnetic metals that we tested were about right where the measured ones are large, but 1 to 2 μB too high where those are about 2 μB or less. Plain r²SCAN also gives moments, small or large, to many metals that have no magnetic order."], "caution": "Some of these results are doubtful; see the notes after them.", "values": {"magnetic_order": "antiferromagnetic", "kind_of_order_is_decided_in_this_method": true, "net_moment_μB_per_formula_unit": 0.0, "site_moments_μB": {"Ti": [0.07, -0.07], "Cr": [2.84, -2.84], "Fe": [1.77, -1.77], "Ir1": [0.09, -0.09, 0.04, -0.04]}, "with_spin_orbit": {"sizes_of_spin_moments_μB": {"Cr": 2.82, "Fe": 1.75}}, "without_it_on_the_same_k_points": {"sizes_of_spin_moments_μB": {"Cr": 2.83, "Fe": 1.74}}, "list_of_orders": [{"order": "the ground state's order (spins opposed in none of the Cr–Cr pairs at 4.26 Å, all of the Fe–Fe pairs at 4.26 Å, half of the Cr–Fe pairs at 4.28 Å and none of the Fe–Fe pairs at 6.07 Å)", "energy_meV_per_magnetic_atom": -39}, {"order": "spins opposed in none of the Cr–Cr pairs at 4.26 Å, all of the Fe–Fe pairs at 4.26 Å, half of the Cr–Fe pairs at 4.28 Å and half of the Fe–Fe pairs at 6.07 Å", "energy_meV_per_magnetic_atom": -29}, {"order": "spins opposed in none of the Cr–Cr pairs at 4.26 Å, all of the Fe–Fe pairs at 4.26 Å, half of the Cr–Fe pairs at 4.28 Å and all of the Fe–Fe pairs at 6.07 Å", "energy_meV_per_magnetic_atom": -25}, {"order": "Cr opposed to Fe (spins opposed in none of the Cr–Cr pairs at 4.26 Å, none of the Fe–Fe pairs at 4.26 Å, all of the Cr–Fe pairs at 4.28 Å and none of the Fe–Fe pairs at 6.07 Å) (1.2 μB on Fe)", "energy_meV_per_magnetic_atom": -3.3}, {"order": "parallel spins (1.4 μB on Fe)", "energy_meV_per_magnetic_atom": 0}, {"order": "spins opposed in all of the Cr–Cr pairs at 4.26 Å, all of the Fe–Fe pairs at 4.26 Å, half of the Cr–Fe pairs at 4.28 Å and all of the Fe–Fe pairs at 6.07 Å", "energy_meV_per_magnetic_atom": 9.5}]}, "structure": {"cell": {"a": 4.274, "c": 6.083}, "sites": [["Ti", "2g", 0, 0.5, 0.2623], ["Cr", "1a", 0, 0, 0], ["Fe", "1c", 0.5, 0.5, 0.5], ["Ir", "1b", 0.5, 0.5, 0], ["Ir", "1d", 0, 0, 0.5], ["Al", "2g", 0, 0.5, 0.7413]], "relaxed_in": "r²SCAN", "starting_structure": "a calculated one from the Open Quantum Materials Database"}, "ground_state": {"method": "r²SCAN", "program": "dft", "energy_above_hull_meV_per_atom": 12}, "notes_on_the_results": {"notes": ["By their coarse meshes of k-points, the list's energies can be several meV off.", "Spins are opposed in all of the Fe–Fe pairs at 4.27 Å and in half of the Cr–Fe pairs at 4.29 Å.", "This is the lowest state found from 17 collinear starts. The list's distances and energies, per Cr or Fe atom, are from rougher runs with fewer k-points, on the structure relaxed from parallel spins. With the two compared states relaxed and with the full k-points, this state lies 42 meV per Cr or Fe atom below parallel spins. The list leaves out further states, from −14.7 up."]}}